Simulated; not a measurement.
{"step": "SiClI3* → SiClI2* + I*", "face": "TiSi(210)", "about": "Part of a network of reactions for the thermal atomic layer deposition of TiSi on itself. The slab was cut from the crystal at rev-vdW-DF2's lattice (a = 6.520, b = 3.632, c = 4.994 Å), and is 8.2 Å thick, with its lowest 56% of atoms held and Si outermost. In rev-vdW-DF2 it had the lowest surface energy of 38 endings of 9 low-index faces that aren't polar, each in its smallest cell, at chemical potentials midway between those of the film's equilibria with its two neighbouring solids. In rev-vdW-DF2's tests of this slab with Cl, CO and an adatom, a finer k-mesh than the energies' moved an energy of adsorption by up to 0.005 eV (0.3%), a wider cell (where the site was the same) by 0.006 eV (0.4%), and more held layers by 0.03 eV (1.6%), where the percentages are of those energies' mean size.", "method": "Plane-wave PAW DFT in our DFT code. rev-vdW-DF2 made the structures and vibrations, from starts that learned potentials proposed, and r²SCAN+rVV10, optB88-vdW and RPBE are single points on those structures. optB88-vdW is close kin to rev-vdW-DF2, so their agreement shows little, and RPBE has no dispersion, so it binds large fragments too weakly. A star marks what is adsorbed. Each fragment is alone in its cell on a clean face, where a film that grows is crowded and rough. Energies are electronic, with no zero-point energy unless they say so. The slab is Ti32Si32, with its lowest 36 atoms held, in a cell of 0.97 nm² by 27.5 Å, with a dipole correction. Its k-mesh is 2×2 shifted for structures and 3×3 shifted for energies, which are extrapolated from a Gaussian smearing of 0.2 eV. Each energy had a search for lower electronic states. rev-vdW-DF2's also tested for a magnet, and the other methods have spin only where it found one. Wavenumbers are with the slab held still, so by the reduced mass the stretch of a bond to one of its atoms is too low, by up to about half where that atom is much the lighter. Reactants and products are each at their lowest found, and apart, from runs that aren't among those timed here. For a metal complex that any cycle doses, a whole silane, H2, O2, O3 and N2O, that is only among the forms in which it lands from the gas. Free molecules and solids were relaxed in rev-vdW-DF2 too, in cells and meshes of their own, and each method has one cutoff for them and the slab. Atoms count as bonded within 1.22 times the sum of their covalent radii plus 0.1 Å, and hollows of different stacking aren't told apart.", "search": "The learned potential PET-MAD began 18 scans and 40 guesses with the bonds half made, and refined the lowest, which it also tried at 24 other places. Another learned potential climbed from 32 copies of the lowest tops. DFT tried 4 of the lowest paths, and a lower one may exist. Moves between sites and conformers are taken to be faster than the step. One calculator jumped between all these structures, which is the likely cause of any warning on its trajectory's energy.", "known_errors": ["Against 15 barriers of small molecules on Ru, Rh, Ir and NiAl, derived from measurements (three are those of functionals that match molecular beams, one of them RPBE), the mean absolute error was 0.41 eV (46% of the mean size) in rev-vdW-DF2, 0.50 (55%) in r²SCAN+rVV10, 0.35 (39%) in optB88-vdW and 0.16 (18%) in RPBE. On average rev-vdW-DF2 put the 7 from the gas 0.56 eV (77%) too low, the 5 splittings on the surface 0.29 eV (31%) too low and the 3 recombinations 0.28 eV (22%) too high. In rev-vdW-DF2, 29 differences between them of over 0.2 eV (0.87 on average) were 58% off, and 86% had the right sign. So rev-vdW-DF2 missed our pass mark (0.2 eV and 25%, with differences under 50% off and 85% right in sign). RPBE met it. Trends between faces are barely tested. No measured case had a halogen, a precursor or a large ligand, or was on Mo or a silicide.", "A random 162 steps were searched again on PET-MAD alone, about three times as hard and from another seed. In rev-vdW-DF2 its top was over 0.1 eV lower (about 14% of a typical barrier) in 24, and that much higher in 11. Only 10 of the lower ones were converged saddles that lead to the products, and those were at most 0.5 eV lower.", "As a test of the program alone, VASP made r²SCAN+rVV10 single points on the same structures for 1099 steps of smaller fragments without spin. Its barriers differed from our DFT code's by a mean 0.004 eV (0.6% of their mean size), and by at most 0.03."], "outcome": "The top is a saddle that was converged on DFT's forces, with a negative curvature along its mode. DFT relaxations from its two sides gave the structures before and after it. Those could stop at 0.05 eV/Å, so either may be a shelf and no true minimum.", "top_above_the_reactants_eV": {"rev-vdW-DF2": 0.13, "r²SCAN+rVV10": 0.15, "optB88-vdW": 0.19, "RPBE": 0.29, "range": "0.16 eV, 84% of their mean size (0.06 eV without RPBE)"}, "top_above_the_free_molecule_eV": {"rev-vdW-DF2": -2.21, "r²SCAN+rVV10": -1.99, "optB88-vdW": -2.27, "RPBE": -0.52, "range": "1.75 eV, 100% of their mean size (0.28 eV without RPBE)", "signs": "agree"}, "reaction_energy_eV": {"rev-vdW-DF2": -0.82, "r²SCAN+rVV10": -0.86, "optB88-vdW": -0.73, "RPBE": -0.67, "range": "0.19 eV, 25% of their mean size (0.13 eV without RPBE)", "signs": "agree"}, "rates": {"about": "By transition-state theory, at kT/h over the highest in free energy of the top and the two sides, with no tunnelling, diffusion or count of equivalent paths. Where two fragments meet, a constant is per site, and is to be multiplied by both coverages. The adsorbate's atoms vibrate harmonically on a rigid slab, with imaginary modes and those under 50 cm⁻¹ raised to that, which understates the entropy of what is loosely bound.", "°C": [200, 300, 400], "forward": {"rev-vdW-DF2_zero_point_change_to_the_top_eV": 0.0, "rev-vdW-DF2_prefactor_over_the_top_at_300_°C_per_s": "1.3e+12", "log10_rate_constant_per_s": {"rev-vdW-DF2": [10.8, 11.0, 11.2], "r²SCAN+rVV10": [10.5, 10.8, 11.0], "optB88-vdW": [10.1, 10.4, 10.7], "RPBE": [9.0, 9.6, 10.0], "range": [1.8, 1.4, 1.2], "range_without_RPBE": [0.7, 0.6, 0.5]}}, "backward": {"rev-vdW-DF2_zero_point_change_to_the_top_eV": -0.01, "rev-vdW-DF2_prefactor_over_the_top_at_300_°C_per_s": "1.9e+12", "log10_rate_constant_per_s": {"rev-vdW-DF2": [2.2, 4.0, 5.2], "r²SCAN+rVV10": [1.5, 3.4, 4.7], "optB88-vdW": [2.6, 4.3, 5.5], "RPBE": [2.1, 3.9, 5.2], "range": [1.1, 0.9, 0.8], "range_without_RPBE": [1.1, 0.9, 0.8]}}, "from_the_gas": {"about": "Of an ideal gas that is trapped at every collision, and then either leaves or takes this step, on 15 sites a nm².", "collisions_per_site_and_s_at_10_Pa": [3800.0, 3500.0, 3200.0], "log10_chance_per_collision": {"rev-vdW-DF2": [0.0, 0.0, 0.0], "r²SCAN+rVV10": [0.0, 0.0, 0.0], "optB88-vdW": [0.0, 0.0, 0.0], "RPBE": [-0.2, -0.6, -1.1], "range": [0.2, 0.6, 1.1], "range_without_RPBE": [0.0, 0.0, 0.0]}}}, "in_rev-vdW-DF2": {"apart": {"SiClI3*": "Si to 1 Si; I to 1 Ti (×3)", "SiClI2*": "Si to 1 Ti; I to 1 Ti (×2)", "I*": "I to 2 Ti"}, "along_the_path": {"before": {"eV_against_the_top_on_the_structures_mesh": -0.04, "parting_Si2–I3_Å": 2.73, "bonded": "Si to 1 Si; I to 1 Ti (×2); I to 1 Si and 2 Ti"}, "top": {"eV_against_the_top_on_the_structures_mesh": 0.0, "parting_Si2–I3_Å": 2.99, "bonded": "Si to 1 Si; I to 1 Ti (×2); I to 1 Si and 2 Ti"}, "after": {"eV_against_the_top_on_the_structures_mesh": -0.59, "parting_Si2–I3_Å": 4.5, "bonded": "Cl to 1 Ti; Si to 1 Si; I to 1 Ti (×3)"}}, "at_the_top": {"bonds_to_the_slab_Å": {"Si2–Si(s)": [2.46], "I3–Ti(s)": [2.79], "I4–Ti(s)": [2.82], "I5–Ti(s)": [2.93, 2.99], "I5–Si(s)": [3.1]}, "own_bonds_Å": {"Cl1–Si2": 2.12, "Si2–I3": 2.99, "Si2–I4": 2.7, "Si2–I5": 2.95}, "bader_charge_e": -0.96, "bader_charges_e": {"Cl1": -0.72, "Si2": 0.98, "I3": -0.4, "I4": -0.4, "I5": -0.42}, "work_function_eV": {"clean": 4.59, "with_it": 5.01}, "d_band_centre_of_the_bonded_atoms_when_clean_eV": 1.02, "largest_move_of_a_slab_atom_Å": 0.25, "wavenumbers_cm-1": "33i 28 40 43 51 56 85 89 90 96 115 124 195 248 454", "structure_Å": "Cl1 0.00 0.00 4.01; Si2 0.48 1.26 2.38; I3 0.76 4.24 2.46; I4 3.15 0.80 2.49; I5 -2.40 1.61 1.87; Si(s) 0.29 0.56 0.03; Ti(s) 0.57 5.06 -0.20; Ti(s) 2.92 0.67 -0.32; Si(s) -3.79 1.46 -0.90; Ti(s) -1.49 2.65 -0.79; Ti(s) -2.11 -0.36 -0.29"}}, "doubts": ["Some of these results are doubtful; see the notes after them."], "notes_on_the_results": {"doubts": ["On PET-MAD the molecule broke as it landed in 54 of 112 tries, so it probably also has a faster way to split than this one."]}, "run_times": ["a search for a fragment's poses with the learned potential PET-MAD (69 atoms): 938 s on 16 vCPUs (Intel Xeon).", "a search for a step's saddles with the learned potential PET-MAD (69 atoms): 1,399 s on 16 vCPUs (Intel Xeon).", "rev-vdW-DF2 search for a saddle and its ends in our DFT code, with the learned potential PET-MAD choosing the steps, 2 runs (69 atoms): 618 to 1,231 s each on 16 vCPUs (AMD EPYC, Intel Xeon).", "rev-vdW-DF2 relaxation of a slab in our DFT code (64 atoms): 52 s on 16 vCPUs (Intel Xeon).", "rev-vdW-DF2 single point on a slab in our DFT code, with a search for lower electronic states, 3 runs (64 to 69 atoms): 33 to 312 s each on 16 vCPUs (AMD EPYC, Intel Xeon).", "r²SCAN+rVV10 single point on a slab in our DFT code, with a search for lower electronic states, 2 runs (64 to 69 atoms): 89 to 204 s each on 16 vCPUs (AMD EPYC).", "optB88-vdW single point on a slab in our DFT code, with a search for lower electronic states, 2 runs (64 to 69 atoms): 43 to 45 s each on 16 vCPUs (AMD EPYC, Intel Xeon).", "RPBE single point on a slab in our DFT code, with a search for lower electronic states, 2 runs (64 to 69 atoms): 33 to 36 s each on 16 vCPUs (AMD EPYC, Intel Xeon).", "searches for saddles and their ends with a learned potential, and not DFT (69 atoms): 16 s on one shared H100.", "rev-vdW-DF2 force constants of an adsorbate by finite differences in our DFT code (69 atoms): 700 s on 16 vCPUs (Intel Xeon)."]}